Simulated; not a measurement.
{"formula": "ZrSi", "space_group": "Pnma", "property": "relaxed structure and ground state", "method": {"name": "r²SCAN", "program": "VASP 6.6.1", "in_general": "The crystal is relaxed with density functional theory in VASP, a plane-wave PAW code, using r²SCAN, a meta-GGA functional, with spin. DFT starts from a learned potential's guess (PET-MAD or PET-OMat) where that lies near the starting structure, and from the starting structure too where the guess goes far. A few collinear magnetic orders are tried wherever a moment survives, and the relaxation keeps the starting symmetry unless such an order lowers it. All this is at 0 K, for perfectly ordered crystals, without zero-point energy, spin–orbit coupling, a Hubbard U or long-range dispersion forces. VASP gives the energies, forces and stresses, and our own optimiser moves the atoms and the cell, with the stress corrected for the finite cutoff."}, "structure": {"cell": {"a": 7.014, "b": 3.789, "c": 5.317}, "sites": [["Zr", "4c", 0.1758, 0.25, 0.1249], ["Si", "4c", 0.0426, 0.25, 0.6369]], "relaxed_in": "r²SCAN", "starting_structure": "a calculated one from the Materials Project", "before_relaxation": {"space_group": "Pnma", "cell": {"a": 7.007, "b": 3.793, "c": 5.317}, "sites": [["Zr", "4c", 0.1752, 0.25, 0.1246], ["Si", "4c", 0.0427, 0.25, 0.6369]]}}, "values": {"volume_Å3_per_atom": 17.66, "density_g_per_cm3": 5.61, "formation_energy_eV_per_atom": -0.98, "cohesive_energy_eV_per_atom": 6.15, "band_gap_eV": 0.0, "magnetic_order": "none"}, "notes_on_the_results": {"notes": ["Relaxed ZrSi: space group Pnma, 8 atoms in the primitive cell, 17.66 Å³ per atom, 5.61 g/cm³", "Neighbours: Zr has 7 Si at 2.74 to 2.92 Å and 6 Zr (2 at 3.38 and 4 at 3.43 Å). Si has 2 Si at 2.46 Å (101° apart) and 7 Zr at 2.74 to 2.92 Å.", "Formation energy: −0.980 eV per atom, from ω-Zr (space group P6/mmm, lower in r²SCAN than its usual form) and Si (space group Fd-3m).", "Cohesive energy: 6.15 eV per atom, from free atoms. The elements' own are Zr 5.68, Si 4.67. These all leave out spin–orbit coupling, which usually lowers a free atom's energy more than a bound one's, and so would probably lower the crystal's cohesive energy by up to about 0.06 eV per atom.", "Magnetism: no moments. No lower state came from starting with parallel spins.", "Band gap (r²SCAN): none, as the valence and conduction bands overlap, by at least 0.63 eV. The density of states at the Fermi level, averaged over about 0.1 eV, is 0.23 per eV per atom."]}, "run_times": {"this_calculation": ["VASP, r²SCAN single point, 4 runs (8 atoms): from 63 s (168 k-points, light settings) to 2.8 min (168 k-points, spin-polarised, light settings) on 4 vCPUs, summing to 7.0 min.", "The learned potential PET-OMat, finite-difference Hessian to precondition DFT's relaxation, 2 runs (8 atoms): 10 to 11 s each on 4 vCPUs (AMD EPYC).", "VASP, r²SCAN relaxation, 2 runs (8 atoms): 88 s (320 k-points, 2 steps) and 3.4 min (144 k-points, 3 steps) on 16 vCPUs (AMD EPYC).", "VASP, r²SCAN single point with band energies (8 atoms, 320 k-points, bands at 693 k-points): 4.7 min on 16 vCPUs (Intel Xeon).", "Together these used 3.0 vCPU-hours."]}}